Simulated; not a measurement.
{"material": "amorphous Ge₀.₉Zn₀.₁O₁.₉ on GaN", "family": "amorphous insulators on GaN and silicon carbide", "design": {"channel": "GaN", "host": "Ge", "guest": "Zn", "share": 0.1, "nitrogen": 0}, "what": "one periodic stack of amorphous Ge₀.₉Zn₀.₁O₁.₉ and GaN(0001), with two interfaces", "formula": "Ga120Zn4Ge37H18N120O87", "method": "Quenched from the melt with the learned potential PET-MAD, and partly relaxed in r²SCAN with the channel's inner planes held. The barriers use this stack's line-up, HSE06 edges for the channel, and dielectric-dependent PBE0 edges for the vibrating glass. The channel is two mirrored halves, whose backs are capped with hydrogen and face each other across a gap.", "check_against_measurements": {"summary": "Barriers for holes were compared with 18 photoemission values from three groups, mostly of simple oxides on GaN. A change of insulator within one group's values was 0.63 eV off, against 1.03 eV for predicting no change, but among the metal oxides alone it was hardly better than predicting no change. Barriers for electrons failed the same check (1.6 eV off, no better than no change), and oxynitrides, the interface's own dipole and the other properties are unchecked.", "properties": {"barrier for holes": {"bar": "missed, with an error in a change of 0.63 eV, where 0.5 was allowed and predicting no change gives 1.03", "least_change_taken_as_resolved": "0.65 eV"}}, "failed": {"barrier for electrons": "an error in a change of 1.63 eV, against a bar of 0.50 and 1.60 for predicting no change"}}, "known_limit": "Against 12 measured cases on GaN and SiC, ten of this method's conduction edges were within about 0.8 eV, as often high as low. MgO's was about 3 eV too low, and that of an oxide of Al and Ti 1.5 eV too high. So a change in the barrier for electrons between insulators was no better than predicting none.", "caveats": ["By our own rule, a cell is partly crystallised if its cations' strongest Bragg peak is over half a perfect crystal's. Glassy ones have 0.15 to 0.4 of it, and some lie between.", "The hybrid's gaps of these glasses can miss those of real films by about 2 eV either way. Silica's is 9.9 eV against a measured 8.9 (Afanas'ev and Stesmans, 2000), and MgO's barriers on GaN are 2.3 eV for holes and 0.1 for electrons, against a measured 1.2 and 2.8 (Supardan and colleagues, 2019)."], "quench_ps": 14.1, "partly_crystallised": false, "strongest_bragg_peak_of_the_cations": 0.275, "barriers_ev": {"electrons": 0.339, "holes": 2.667}, "r2scan_gap_at_one_k_point_ev": 1.991, "largest_force_left_ev_angstrom": 1.152, "structure_from_learned_potential": {"lattice_angstrom": [[9.567, 5.524, 0.0], [-9.567, 5.524, 0.0], [0.0, 0.0, 48.456]], "sites_fractional": [["Ga", 0.0007, 0.5005, 0.5802], ["Ga", 0.1648, 0.8342, 0.5799], ["Ga", 0.0015, 0.0075, 0.5801], ["Ga", 0.1704, 0.337, 0.5774], ["Ga", 0.3336, 0.6679, 0.5796], ["Ga", 0.332, 0.1675, 0.5821], ["Ga", 0.5043, 0.5028, 0.577], ["Ga", 0.6694, 0.8348, 0.5777], ["Ga", 0.4977, 0.0027, 0.5783], ["Ga", 0.6695, 0.3363, 0.5778], ["Ga", 0.8306, 0.6656, 0.5801], ["Ga", 0.8321, 0.1654, 0.5802], ["N", 0.1666, 0.6677, 0.5664], ["N", 0.3294, 0.0013, 0.5663], ["N", 0.1701, 0.1701, 0.5654], ["N", 0.3351, 0.5031, 0.5646], ["N", 0.5009, 0.8357, 0.5664], ["N", 0.4996, 0.3308, 0.5664], ["N", 0.6697, 0.6687, 0.5645], ["N", 0.835, 0.0032, 0.5654], ["N", 0.6677, 0.1687, 0.5651], ["N", 0.8357, 0.502, 0.5653], ["N", 0.9977, 0.8363, 0.5675], ["N", 0.0003, 0.3331, 0.5668], ["Ga", 0.1665, 0.6667, 0.5261], ["Ga", 0.3323, 0.0007, 0.5261], ["Ga", 0.1676, 0.1668, 0.5257], ["Ga", 0.3335, 0.5005, 0.5251], ["Ga", 0.4999, 0.8334, 0.5258], ["Ga", 0.4992, 0.3318, 0.5259], ["Ga", 0.6677, 0.667, 0.5251], ["Ga", 0.8342, 0.0011, 0.5256], ["Ga", 0.6672, 0.1668, 0.5255], ["Ga", 0.8338, 0.5005, 0.5256], ["Ga", 0.9993, 0.8337, 0.5266], ["Ga", 0.9996, 0.3331, 0.5261], ["N", 0.0, 0.5, 0.5122], ["N", 0.1667, 0.8333, 0.5122], ["N", 0.0, 0.0, 0.5122], ["N", 0.1667, 0.3333, 0.5122], ["N", 0.3333, 0.6667, 0.5122], ["N", 0.3333, 0.1667, 0.5122], ["N", 0.5, 0.5, 0.5122], ["N", 0.6667, 0.8333, 0.5122], ["N", 0.5, 0.0, 0.5122], ["N", 0.6667, 0.3333, 0.5122], ["N", 0.8333, 0.6667, 0.5122], ["N", 0.8333, 0.1667, 0.5122], ["Ga", 0.0, 0.5, 0.4718], ["Ga", 0.1667, 0.8333, 0.4718], ["Ga", 0.0, 0.0, 0.4718], ["Ga", 0.1667, 0.3333, 0.4718], ["Ga", 0.3333, 0.6667, 0.4718], ["Ga", 0.3333, 0.1667, 0.4718], ["Ga", 0.5, 0.5, 0.4718], ["Ga", 0.6667, 0.8333, 0.4718], ["Ga", 0.5, 0.0, 0.4718], ["Ga", 0.6667, 0.3333, 0.4718], ["Ga", 0.8333, 0.6667, 0.4718], ["Ga", 0.8333, 0.1667, 0.4718], ["N", 0.1667, 0.6667, 0.4586], ["N", 0.3333, 1.0, 0.4586], ["N", 0.1667, 0.1667, 0.4586], ["N", 0.3333, 0.5, 0.4586], ["N", 0.5, 0.8333, 0.4586], ["N", 0.5, 0.3333, 0.4586], ["N", 0.6667, 0.6667, 0.4586], ["N", 0.8333, 1.0, 0.4586], ["N", 0.6667, 0.1667, 0.4586], ["N", 0.8333, 0.5, 0.4586], ["N", 0.0, 0.8333, 0.4586], ["N", 1.0, 0.3333, 0.4586], ["Ga", 0.1667, 0.6667, 0.4182], ["Ga", 0.3333, 1.0, 0.4182], ["Ga", 0.1667, 0.1667, 0.4182], ["Ga", 0.3333, 0.5, 0.4182], ["Ga", 0.5, 0.8333, 0.4182], ["Ga", 0.5, 0.3333, 0.4182], ["Ga", 0.6667, 0.6667, 0.4182], ["Ga", 0.8333, 1.0, 0.4182], ["Ga", 0.6667, 0.1667, 0.4182], ["Ga", 0.8333, 0.5, 0.4182], ["Ga", 0.0, 0.8333, 0.4182], ["Ga", 1.0, 0.3333, 0.4182], ["N", 0.0, 0.5, 0.405], ["N", 0.1667, 0.8333, 0.405], ["N", 0.0, 0.0, 0.405], ["N", 0.1667, 0.3333, 0.405], ["N", 0.3333, 0.6667, 0.405], ["N", 0.3333, 0.1667, 0.405], ["N", 0.5, 0.5, 0.405], ["N", 0.6667, 0.8333, 0.405], ["N", 0.5, 0.0, 0.405], ["N", 0.6667, 0.3333, 0.405], ["N", 0.8333, 0.6667, 0.405], ["N", 0.8333, 0.1667, 0.405], ["Ga", 0.0, 0.5, 0.3646], ["Ga", 0.1667, 0.8333, 0.3646], ["Ga", 0.0, 0.0, 0.3646], ["Ga", 0.1667, 0.3333, 0.3646], ["Ga", 0.3333, 0.6667, 0.3646], ["Ga", 0.3333, 0.1667, 0.3646], ["Ga", 0.5, 0.5, 0.3646], ["Ga", 0.6667, 0.8333, 0.3646], ["Ga", 0.5, 0.0, 0.3646], ["Ga", 0.6667, 0.3333, 0.3646], ["Ga", 0.8333, 0.6667, 0.3646], ["Ga", 0.8333, 0.1667, 0.3646], ["N", 0.1667, 0.6667, 0.3514], ["N", 0.3333, 1.0, 0.3514], ["N", 0.1667, 0.1667, 0.3514], ["N", 0.3333, 0.5, 0.3514], ["N", 0.5, 0.8333, 0.3514], ["N", 0.5, 0.3333, 0.3514], ["N", 0.6667, 0.6667, 0.3514], ["N", 0.8333, 1.0, 0.3514], ["N", 0.6667, 0.1667, 0.3514], ["N", 0.8333, 0.5, 0.3514], ["N", 0.0, 0.8333, 0.3514], ["N", 1.0, 0.3333, 0.3514], ["H", 0.3333, 1.0, 0.3304], ["H", 0.1667, 0.1667, 0.3304], ["H", 0.3333, 0.5, 0.3304], ["H", 0.5, 0.8333, 0.3304], ["H", 0.6667, 0.6667, 0.3304], ["H", 0.6667, 0.1667, 0.3304], ["H", 0.8333, 0.5, 0.3304], ["H", 0.0, 0.8333, 0.3304], ["H", 1.0, 0.3333, 0.3304], ["Ga", 0.0072, 0.5019, 0.9988], ["Ga", 0.1651, 0.8334, 0.9999], ["Ga", 0.9981, 0.0042, 0.9988], ["Ga", 0.1647, 0.334, 0.005], ["Ga", 0.3339, 0.6666, 0.0022], ["Ga", 0.334, 0.1759, 0.9985], ["Ga", 0.5018, 0.5039, 0.9995], ["Ga", 0.6659, 0.8418, 0.9989], ["Ga", 0.4937, 0.9985, 0.0013], ["Ga", 0.6701, 0.3332, 0.999], ["Ga", 0.8319, 0.6636, 0.997], ["Ga", 0.8291, 0.168, 0.0056], ["N", 0.1672, 0.6694, 0.0139], ["N", 0.3293, 0.0056, 0.0124], ["N", 0.1668, 0.1658, 0.0136], ["N", 0.3351, 0.4991, 0.0149], ["N", 0.4986, 0.835, 0.014], ["N", 0.5042, 0.3365, 0.0125], ["N", 0.669, 0.6733, 0.0113], ["N", 0.8338, 0.0013, 0.0143], ["N", 0.6596, 0.1643, 0.0146], ["N", 0.8377, 0.5, 0.0119], ["N", 0.9959, 0.8345, 0.0114], ["N", 0.9991, 0.3368, 0.0158], ["Ga", 0.1662, 0.6667, 0.0536], ["Ga", 0.3324, 0.001, 0.053], ["Ga", 0.1668, 0.1652, 0.0537], ["Ga", 0.3349, 0.5004, 0.0544], ["Ga", 0.5006, 0.8339, 0.0538], ["Ga", 0.5006, 0.3335, 0.0529], ["Ga", 0.6676, 0.668, 0.0523], ["Ga", 0.8335, 0.9988, 0.054], ["Ga", 0.6648, 0.1667, 0.0543], ["Ga", 0.8343, 0.5002, 0.0525], ["Ga", 0.9987, 0.8331, 0.0524], ["Ga", 0.0002, 0.3351, 0.055], ["N", 0.0, 0.5, 0.0668], ["N", 0.1667, 0.8333, 0.0668], ["N", 0.0, 0.0, 0.0668], ["N", 0.1667, 0.3333, 0.0668], ["N", 0.3333, 0.6667, 0.0668], ["N", 0.3333, 0.1667, 0.0668], ["N", 0.5, 0.5, 0.0668], ["N", 0.6667, 0.8333, 0.0668], ["N", 0.5, 0.0, 0.0668], ["N", 0.6667, 0.3333, 0.0668], ["N", 0.8333, 0.6667, 0.0668], ["N", 0.8333, 0.1667, 0.0668], ["Ga", 0.0, 0.5, 0.1072], ["Ga", 0.1667, 0.8333, 0.1072], ["Ga", 0.0, 0.0, 0.1072], ["Ga", 0.1667, 0.3333, 0.1072], ["Ga", 0.3333, 0.6667, 0.1072], ["Ga", 0.3333, 0.1667, 0.1072], ["Ga", 0.5, 0.5, 0.1072], ["Ga", 0.6667, 0.8333, 0.1072], ["Ga", 0.5, 0.0, 0.1072], ["Ga", 0.6667, 0.3333, 0.1072], ["Ga", 0.8333, 0.6667, 0.1072], ["Ga", 0.8333, 0.1667, 0.1072], ["N", 0.1667, 0.6667, 0.1204], ["N", 0.3333, 1.0, 0.1204], ["N", 0.1667, 0.1667, 0.1204], ["N", 0.3333, 0.5, 0.1204], ["N", 0.5, 0.8333, 0.1204], ["N", 0.5, 0.3333, 0.1204], ["N", 0.6667, 0.6667, 0.1204], ["N", 0.8333, 1.0, 0.1204], ["N", 0.6667, 0.1667, 0.1204], ["N", 0.8333, 0.5, 0.1204], ["N", 0.0, 0.8333, 0.1204], ["N", 1.0, 0.3333, 0.1204], ["Ga", 0.1667, 0.6667, 0.1608], ["Ga", 0.3333, 1.0, 0.1608], ["Ga", 0.1667, 0.1667, 0.1608], ["Ga", 0.3333, 0.5, 0.1608], ["Ga", 0.5, 0.8333, 0.1608], ["Ga", 0.5, 0.3333, 0.1608], ["Ga", 0.6667, 0.6667, 0.1608], ["Ga", 0.8333, 1.0, 0.1608], ["Ga", 0.6667, 0.1667, 0.1608], ["Ga", 0.8333, 0.5, 0.1608], ["Ga", 0.0, 0.8333, 0.1608], ["Ga", 1.0, 0.3333, 0.1608], ["N", 0.0, 0.5, 0.174], ["N", 0.1667, 0.8333, 0.174], ["N", 0.0, 0.0, 0.174], ["N", 0.1667, 0.3333, 0.174], ["N", 0.3333, 0.6667, 0.174], ["N", 0.3333, 0.1667, 0.174], ["N", 0.5, 0.5, 0.174], ["N", 0.6667, 0.8333, 0.174], ["N", 0.5, 0.0, 0.174], ["N", 0.6667, 0.3333, 0.174], ["N", 0.8333, 0.6667, 0.174], ["N", 0.8333, 0.1667, 0.174], ["Ga", 0.0, 0.5, 0.2144], ["Ga", 0.1667, 0.8333, 0.2144], ["Ga", 0.0, 0.0, 0.2144], ["Ga", 0.1667, 0.3333, 0.2144], ["Ga", 0.3333, 0.6667, 0.2144], ["Ga", 0.3333, 0.1667, 0.2144], ["Ga", 0.5, 0.5, 0.2144], ["Ga", 0.6667, 0.8333, 0.2144], ["Ga", 0.5, 0.0, 0.2144], ["Ga", 0.6667, 0.3333, 0.2144], ["Ga", 0.8333, 0.6667, 0.2144], ["Ga", 0.8333, 0.1667, 0.2144], ["N", 0.1667, 0.6667, 0.2276], ["N", 0.3333, 1.0, 0.2276], ["N", 0.1667, 0.1667, 0.2276], ["N", 0.3333, 0.5, 0.2276], ["N", 0.5, 0.8333, 0.2276], ["N", 0.5, 0.3333, 0.2276], ["N", 0.6667, 0.6667, 0.2276], ["N", 0.8333, 1.0, 0.2276], ["N", 0.6667, 0.1667, 0.2276], ["N", 0.8333, 0.5, 0.2276], ["N", 0.0, 0.8333, 0.2276], ["N", 1.0, 0.3333, 0.2276], ["H", 0.3333, 1.0, 0.2487], ["H", 0.1667, 0.1667, 0.2487], ["H", 0.3333, 0.5, 0.2487], ["H", 0.5, 0.8333, 0.2487], ["H", 0.6667, 0.6667, 0.2487], ["H", 0.6667, 0.1667, 0.2487], ["H", 0.8333, 0.5, 0.2487], ["H", 0.0, 0.8333, 0.2487], ["H", 1.0, 0.3333, 0.2487], ["O", 0.6557, 0.3476, 0.8684], ["O", 0.4618, 0.3306, 0.9116], ["O", 0.7062, 0.5802, 0.9039], ["Ge", 0.9954, 0.1832, 0.8274], ["O", 0.0158, 0.0625, 0.6164], ["O", 0.059, 0.0254, 0.7649], ["O", 0.3102, 0.3713, 0.7168], ["O", 0.1652, 0.823, 0.6172], ["O", 0.0967, 0.9514, 0.6631], ["O", 0.6693, 0.2402, 0.7178], ["O", 0.089, 0.3492, 0.8443], ["O", 0.6711, 0.2996, 0.9615], ["Ge", 0.5825, 0.8431, 0.6991], ["O", 0.3576, 0.0389, 0.7169], ["O", 0.9953, 0.0442, 0.9613], ["O", 0.7957, 0.1456, 0.6176], ["O", 0.4689, 0.6656, 0.7653], ["O", 0.819, 0.6262, 0.9603], ["Ge", 0.2571, 0.3961, 0.6852], ["O", 0.0343, 0.747, 0.7995], ["O", 0.958, 0.7731, 0.7081], ["Ge", 0.8719, 0.1016, 0.6905], ["O", 0.9594, 0.0211, 0.7101], ["O", 0.9524, 0.1997, 0.7434], ["O", 0.357, 0.5944, 0.881], ["O", 0.8735, 0.0044, 0.6621], ["O", 0.9348, 0.4941, 0.7104], ["Ge", 0.876, 0.5997, 0.6935], ["Ge", 0.9882, 0.1894, 0.9511], ["Ge", 0.3658, 0.5162, 0.628], ["O", 0.2046, 0.3545, 0.6167], ["O", 0.1514, 0.2323, 0.6674], ["O", 0.6476, 0.1176, 0.9246], ["O", 0.5066, 0.5122, 0.6142], ["Ge", 0.6536, 0.1602, 0.6282], ["Ge", 0.389, 0.3765, 0.9401], ["O", 0.2794, 0.4368, 0.9255], ["Ge", 0.7273, 0.8422, 0.6474], ["O", 0.7678, 0.893, 0.7603], ["O", 0.1565, 0.8299, 0.9628], ["Ge", 0.9238, 0.0294, 0.7477], ["O", 0.6106, 0.7944, 0.855], ["O", 0.9867, 0.7101, 0.913], ["Ge", 0.9476, 0.8871, 0.6838], ["O", 0.6051, 0.9388, 0.8082], ["Ge", 0.7973, 0.2755, 0.9378], ["O", 0.5176, 0.496, 0.8578], ["O", 0.858, 0.0487, 0.8452], ["Ge", 0.5675, 0.1799, 0.8539], ["O", 0.6785, 0.6001, 0.7639], ["Ge", 0.1813, 0.1512, 0.7873], ["O", 0.1403, 0.4713, 0.7448], ["O", 0.348, 0.2126, 0.959], ["Ge", 0.8506, 0.5055, 0.6321], ["Ge", 0.7513, 0.2841, 0.6859], ["O", 0.5184, 0.3144, 0.7478], ["Ge", 0.1679, 0.1857, 0.6324], ["O", 0.9435, 0.2527, 0.9221], ["Ge", 0.3081, 0.8672, 0.7064], ["O", 0.2535, 0.9376, 0.9113], ["O", 0.6798, 0.9106, 0.9635], ["Ge", 0.5075, 0.1596, 0.7354], ["O", 0.4964, 0.0343, 0.6152], ["O", 0.5506, 0.1814, 0.8181], ["O", 0.4661, 0.9869, 0.9628], ["Ge", 0.3657, 0.7364, 0.8976], ["O", 0.1443, 0.331, 0.9667], ["O", 0.8466, 0.2005, 0.968], ["Ge", 0.1604, 0.7869, 0.8235], ["Ge", 0.6382, 0.722, 0.7509], ["O", 0.9062, 0.2698, 0.6857], ["Ge", 0.689, 0.465, 0.7456], ["O", 0.9824, 0.4846, 0.618], ["O", 0.3088, 0.1717, 0.6201], ["O", 0.6921, 0.3348, 0.6172], ["O", 0.6154, 0.7208, 0.7153], ["O", 0.7153, 0.012, 0.7087], ["Ge", 0.0499, 0.3299, 0.7701], ["O", 0.3617, 0.8424, 0.8715], ["O", 0.0452, 0.5035, 0.9608], ["Ge", 0.1355, 0.8213, 0.6511], ["O", 0.3925, 0.5002, 0.6628], ["Ge", 0.1106, 0.5475, 0.7154], ["O", 0.1537, 0.8889, 0.8507], ["O", 0.3203, 0.1238, 0.7872], ["O", 0.1843, 0.5093, 0.6878], ["O", 0.2781, 0.8469, 0.6712], ["O", 0.5118, 0.0611, 0.7639], ["Ge", 0.1659, 0.5067, 0.826], ["Ge", 0.6749, 0.9658, 0.8406], ["Zn", 0.3371, 0.4843, 0.7474], ["O", 0.1406, 0.636, 0.8407], ["O", 0.0839, 0.4812, 0.7935], ["O", 0.3587, 0.5947, 0.8236], ["O", 0.7783, 0.4381, 0.6675], ["Ge", 0.5824, 0.4374, 0.8851], ["O", 0.577, 0.8253, 0.6634], ["Ge", 0.5813, 0.9532, 0.9426], ["O", 0.2162, 0.6642, 0.9201], ["Zn", 0.4885, 0.1657, 0.9441], ["O", 0.3373, 0.6483, 0.6171], ["O", 0.7914, 0.7531, 0.6679], ["Zn", 0.9514, 0.5792, 0.7823], ["Ge", 0.4318, 0.0591, 0.795], ["O", 0.641, 0.0766, 0.8619], ["O", 0.9852, 0.656, 0.6612], ["O", 0.1745, 0.7246, 0.7246], ["Ge", 0.4707, 0.6236, 0.8536], ["O", 0.7138, 0.5233, 0.7113], ["O", 0.6358, 0.1497, 0.6642], ["Ge", 0.2021, 0.5128, 0.9479], ["O", 0.4039, 0.1202, 0.8697], ["O", 0.4397, 0.8314, 0.7154], ["Ge", 0.2844, 0.9466, 0.8757], ["O", 0.1212, 0.1328, 0.8213], ["Zn", 0.4551, 0.7705, 0.7959], ["Ge", 0.8286, 0.578, 0.927], ["O", 0.3423, 0.6458, 0.9655], ["O", 0.3329, 0.8794, 0.8069], ["O", 0.7172, 0.8268, 0.6133], ["O", 0.8091, 0.4396, 0.764], ["O", 0.507, 0.5026, 0.962], ["O", 0.2111, 0.3208, 0.7764], ["O", 0.8309, 0.4234, 0.9188], ["Ge", 0.1448, 0.7804, 0.9296], ["O", 0.5149, 0.8265, 0.9171], ["O", 0.8176, 0.6279, 0.6173], ["O", 0.935, 0.204, 0.7953]]}, "structure_after_r2scan": {"lattice_angstrom": [[9.567, 5.524, 0.0], [-9.567, 5.524, 0.0], [0.0, 0.0, 48.456]], "sites_fractional": [["Ga", 0.0, 0.4985, 0.5792], ["Ga", 0.1638, 0.8322, 0.5797], ["Ga", 0.0005, 0.0051, 0.5797], ["Ga", 0.1714, 0.3355, 0.5773], ["Ga", 0.3321, 0.6666, 0.5795], ["Ga", 0.3317, 0.1651, 0.5812], ["Ga", 0.5081, 0.5076, 0.5792], ["Ga", 0.6722, 0.834, 0.5773], ["Ga", 0.4977, 0.0003, 0.5779], ["Ga", 0.6689, 0.3334, 0.577], ["Ga", 0.8318, 0.6648, 0.5791], ["Ga", 0.832, 0.1646, 0.5797], ["N", 0.1666, 0.6668, 0.5662], ["N", 0.3295, 0.9995, 0.5661], ["N", 0.1704, 0.1688, 0.5653], ["N", 0.3386, 0.503, 0.5656], ["N", 0.5011, 0.8327, 0.5668], ["N", 0.4997, 0.3346, 0.5676], ["N", 0.6692, 0.6659, 0.5642], ["N", 0.8352, 0.0029, 0.5652], ["N", 0.6668, 0.1666, 0.5646], ["N", 0.8349, 0.5, 0.5648], ["N", 0.9975, 0.8349, 0.567], ["N", 0.0017, 0.3321, 0.5665], ["Ga", 0.1666, 0.6669, 0.5258], ["Ga", 0.3322, 0.0002, 0.5259], ["Ga", 0.1673, 0.1665, 0.5256], ["Ga", 0.3343, 0.5008, 0.5254], ["Ga", 0.5001, 0.8331, 0.5258], ["Ga", 0.4992, 0.3331, 0.5262], ["Ga", 0.6673, 0.6662, 0.5248], ["Ga", 0.8343, 0.001, 0.5255], ["Ga", 0.6672, 0.1667, 0.5251], ["Ga", 0.8339, 0.5005, 0.5252], ["Ga", 0.9992, 0.8337, 0.5262], ["Ga", 0.9997, 0.3328, 0.5259], ["N", 0.0, 0.5, 0.5122], ["N", 0.1667, 0.8333, 0.5122], ["N", 0.0, 0.0, 0.5122], ["N", 0.1667, 0.3333, 0.5122], ["N", 0.3333, 0.6667, 0.5122], ["N", 0.3333, 0.1667, 0.5122], ["N", 0.5, 0.5, 0.5122], ["N", 0.6667, 0.8333, 0.5122], ["N", 0.5, 0.0, 0.5122], ["N", 0.6667, 0.3333, 0.5122], ["N", 0.8333, 0.6667, 0.5122], ["N", 0.8333, 0.1667, 0.5122], ["Ga", 0.0, 0.5, 0.4718], ["Ga", 0.1667, 0.8333, 0.4718], ["Ga", 0.0, 0.0, 0.4718], ["Ga", 0.1667, 0.3333, 0.4718], ["Ga", 0.3333, 0.6667, 0.4718], ["Ga", 0.3333, 0.1667, 0.4718], ["Ga", 0.5, 0.5, 0.4718], ["Ga", 0.6667, 0.8333, 0.4718], ["Ga", 0.5, 0.0, 0.4718], ["Ga", 0.6667, 0.3333, 0.4718], ["Ga", 0.8333, 0.6667, 0.4718], ["Ga", 0.8333, 0.1667, 0.4718], ["N", 0.1667, 0.6667, 0.4586], ["N", 0.3333, 1.0, 0.4586], ["N", 0.1667, 0.1667, 0.4586], ["N", 0.3333, 0.5, 0.4586], ["N", 0.5, 0.8333, 0.4586], ["N", 0.5, 0.3333, 0.4586], ["N", 0.6667, 0.6667, 0.4586], ["N", 0.8333, 1.0, 0.4586], ["N", 0.6667, 0.1667, 0.4586], ["N", 0.8333, 0.5, 0.4586], ["N", 0.0, 0.8333, 0.4586], ["N", 1.0, 0.3333, 0.4586], ["Ga", 0.1667, 0.6667, 0.4182], ["Ga", 0.3333, 1.0, 0.4182], ["Ga", 0.1667, 0.1667, 0.4182], ["Ga", 0.3333, 0.5, 0.4182], ["Ga", 0.5, 0.8333, 0.4182], ["Ga", 0.5, 0.3333, 0.4182], ["Ga", 0.6667, 0.6667, 0.4182], ["Ga", 0.8333, 1.0, 0.4182], ["Ga", 0.6667, 0.1667, 0.4182], ["Ga", 0.8333, 0.5, 0.4182], ["Ga", 0.0, 0.8333, 0.4182], ["Ga", 1.0, 0.3333, 0.4182], ["N", 0.0, 0.5, 0.405], ["N", 0.1667, 0.8333, 0.405], ["N", 0.0, 0.0, 0.405], ["N", 0.1667, 0.3333, 0.405], ["N", 0.3333, 0.6667, 0.405], ["N", 0.3333, 0.1667, 0.405], ["N", 0.5, 0.5, 0.405], ["N", 0.6667, 0.8333, 0.405], ["N", 0.5, 0.0, 0.405], ["N", 0.6667, 0.3333, 0.405], ["N", 0.8333, 0.6667, 0.405], ["N", 0.8333, 0.1667, 0.405], ["Ga", 0.0, 0.5, 0.3646], ["Ga", 0.1667, 0.8333, 0.3646], ["Ga", 0.0, 0.0, 0.3646], ["Ga", 0.1667, 0.3333, 0.3646], ["Ga", 0.3333, 0.6667, 0.3646], ["Ga", 0.3333, 0.1667, 0.3646], ["Ga", 0.5, 0.5, 0.3646], ["Ga", 0.6667, 0.8333, 0.3646], ["Ga", 0.5, 0.0, 0.3646], ["Ga", 0.6667, 0.3333, 0.3646], ["Ga", 0.8333, 0.6667, 0.3646], ["Ga", 0.8333, 0.1667, 0.3646], ["N", 0.1667, 0.6667, 0.3514], ["N", 0.3333, 1.0, 0.3514], ["N", 0.1667, 0.1667, 0.3514], ["N", 0.3333, 0.5, 0.3514], ["N", 0.5, 0.8333, 0.3514], ["N", 0.5, 0.3333, 0.3514], ["N", 0.6667, 0.6667, 0.3514], ["N", 0.8333, 1.0, 0.3514], ["N", 0.6667, 0.1667, 0.3514], ["N", 0.8333, 0.5, 0.3514], ["N", 0.0, 0.8333, 0.3514], ["N", 1.0, 0.3333, 0.3514], ["H", 0.3333, 1.0, 0.3304], ["H", 0.1667, 0.1667, 0.3304], ["H", 0.3333, 0.5, 0.3304], ["H", 0.5, 0.8333, 0.3304], ["H", 0.6667, 0.6667, 0.3304], ["H", 0.6667, 0.1667, 0.3304], ["H", 0.8333, 0.5, 0.3304], ["H", 0.0, 0.8333, 0.3304], ["H", 1.0, 0.3333, 0.3304], ["Ga", 0.006, 0.4996, 0.9985], ["Ga", 0.1633, 0.8301, 0.9999], ["Ga", 0.9969, 0.0012, 0.9989], ["Ga", 0.1632, 0.3312, 0.0051], ["Ga", 0.3325, 0.6638, 0.002], ["Ga", 0.3325, 0.1731, 0.9987], ["Ga", 0.5004, 0.5008, 0.9991], ["Ga", 0.6651, 0.839, 0.999], ["Ga", 0.4918, 0.995, 0.0011], ["Ga", 0.6679, 0.3295, 0.9986], ["Ga", 0.8299, 0.6596, 0.9966], ["Ga", 0.8275, 0.1653, 0.0057], ["N", 0.166, 0.6665, 0.0138], ["N", 0.3277, 0.0027, 0.0122], ["N", 0.1654, 0.1634, 0.0136], ["N", 0.3341, 0.4965, 0.0147], ["N", 0.4975, 0.8322, 0.0139], ["N", 0.5031, 0.334, 0.0124], ["N", 0.6679, 0.6702, 0.0111], ["N", 0.8329, 0.999, 0.0143], ["N", 0.6579, 0.1613, 0.0145], ["N", 0.8358, 0.4966, 0.0116], ["N", 0.9942, 0.8313, 0.0111], ["N", 0.9977, 0.3345, 0.0157], ["Ga", 0.166, 0.6663, 0.0537], ["Ga", 0.3323, 0.0007, 0.0531], ["Ga", 0.1666, 0.1649, 0.0538], ["Ga", 0.3347, 0.5002, 0.0543], ["Ga", 0.5003, 0.8335, 0.0538], ["Ga", 0.5006, 0.3334, 0.0529], ["Ga", 0.6674, 0.6675, 0.0523], ["Ga", 0.8334, 0.9986, 0.0541], ["Ga", 0.6644, 0.1664, 0.0543], ["Ga", 0.834, 0.4996, 0.0525], ["Ga", 0.9983, 0.8326, 0.0524], ["Ga", 1.0, 0.335, 0.055], ["N", 0.0, 0.5, 0.0668], ["N", 0.1667, 0.8333, 0.0668], ["N", 0.0, 0.0, 0.0668], ["N", 0.1667, 0.3333, 0.0668], ["N", 0.3333, 0.6667, 0.0668], ["N", 0.3333, 0.1667, 0.0668], ["N", 0.5, 0.5, 0.0668], ["N", 0.6667, 0.8333, 0.0668], ["N", 0.5, 0.0, 0.0668], ["N", 0.6667, 0.3333, 0.0668], ["N", 0.8333, 0.6667, 0.0668], ["N", 0.8333, 0.1667, 0.0668], ["Ga", 0.0, 0.5, 0.1072], ["Ga", 0.1667, 0.8333, 0.1072], ["Ga", 0.0, 0.0, 0.1072], ["Ga", 0.1667, 0.3333, 0.1072], ["Ga", 0.3333, 0.6667, 0.1072], ["Ga", 0.3333, 0.1667, 0.1072], ["Ga", 0.5, 0.5, 0.1072], ["Ga", 0.6667, 0.8333, 0.1072], ["Ga", 0.5, 0.0, 0.1072], ["Ga", 0.6667, 0.3333, 0.1072], ["Ga", 0.8333, 0.6667, 0.1072], ["Ga", 0.8333, 0.1667, 0.1072], ["N", 0.1667, 0.6667, 0.1204], ["N", 0.3333, 1.0, 0.1204], ["N", 0.1667, 0.1667, 0.1204], ["N", 0.3333, 0.5, 0.1204], ["N", 0.5, 0.8333, 0.1204], ["N", 0.5, 0.3333, 0.1204], ["N", 0.6667, 0.6667, 0.1204], ["N", 0.8333, 1.0, 0.1204], ["N", 0.6667, 0.1667, 0.1204], ["N", 0.8333, 0.5, 0.1204], ["N", 0.0, 0.8333, 0.1204], ["N", 1.0, 0.3333, 0.1204], ["Ga", 0.1667, 0.6667, 0.1608], ["Ga", 0.3333, 1.0, 0.1608], ["Ga", 0.1667, 0.1667, 0.1608], ["Ga", 0.3333, 0.5, 0.1608], ["Ga", 0.5, 0.8333, 0.1608], ["Ga", 0.5, 0.3333, 0.1608], ["Ga", 0.6667, 0.6667, 0.1608], ["Ga", 0.8333, 1.0, 0.1608], ["Ga", 0.6667, 0.1667, 0.1608], ["Ga", 0.8333, 0.5, 0.1608], ["Ga", 0.0, 0.8333, 0.1608], ["Ga", 1.0, 0.3333, 0.1608], ["N", 0.0, 0.5, 0.174], ["N", 0.1667, 0.8333, 0.174], ["N", 0.0, 0.0, 0.174], ["N", 0.1667, 0.3333, 0.174], ["N", 0.3333, 0.6667, 0.174], ["N", 0.3333, 0.1667, 0.174], ["N", 0.5, 0.5, 0.174], ["N", 0.6667, 0.8333, 0.174], ["N", 0.5, 0.0, 0.174], ["N", 0.6667, 0.3333, 0.174], ["N", 0.8333, 0.6667, 0.174], ["N", 0.8333, 0.1667, 0.174], ["Ga", 0.0, 0.5, 0.2144], ["Ga", 0.1667, 0.8333, 0.2144], ["Ga", 0.0, 0.0, 0.2144], ["Ga", 0.1667, 0.3333, 0.2144], ["Ga", 0.3333, 0.6667, 0.2144], ["Ga", 0.3333, 0.1667, 0.2144], ["Ga", 0.5, 0.5, 0.2144], ["Ga", 0.6667, 0.8333, 0.2144], ["Ga", 0.5, 0.0, 0.2144], ["Ga", 0.6667, 0.3333, 0.2144], ["Ga", 0.8333, 0.6667, 0.2144], ["Ga", 0.8333, 0.1667, 0.2144], ["N", 0.1667, 0.6667, 0.2276], ["N", 0.3333, 1.0, 0.2276], ["N", 0.1667, 0.1667, 0.2276], ["N", 0.3333, 0.5, 0.2276], ["N", 0.5, 0.8333, 0.2276], ["N", 0.5, 0.3333, 0.2276], ["N", 0.6667, 0.6667, 0.2276], ["N", 0.8333, 1.0, 0.2276], ["N", 0.6667, 0.1667, 0.2276], ["N", 0.8333, 0.5, 0.2276], ["N", 0.0, 0.8333, 0.2276], ["N", 1.0, 0.3333, 0.2276], ["H", 0.3333, 1.0, 0.2487], ["H", 0.1667, 0.1667, 0.2487], ["H", 0.3333, 0.5, 0.2487], ["H", 0.5, 0.8333, 0.2487], ["H", 0.6667, 0.6667, 0.2487], ["H", 0.6667, 0.1667, 0.2487], ["H", 0.8333, 0.5, 0.2487], ["H", 0.0, 0.8333, 0.2487], ["H", 1.0, 0.3333, 0.2487], ["O", 0.6457, 0.3281, 0.8668], ["O", 0.4587, 0.3181, 0.9118], ["O", 0.7035, 0.5663, 0.903], ["Ge", 0.9905, 0.1605, 0.8282], ["O", 0.0171, 0.0611, 0.6158], ["O", 0.0291, 0.9879, 0.764], ["O", 0.2951, 0.3481, 0.7167], ["O", 0.1433, 0.8205, 0.6168], ["O", 0.0683, 0.9143, 0.6656], ["O", 0.664, 0.2007, 0.7184], ["O", 0.0951, 0.326, 0.8447], ["O", 0.6633, 0.2871, 0.9612], ["Ge", 0.5422, 0.7713, 0.6932], ["O", 0.3555, 0.9885, 0.7167], ["O", 0.9937, 0.0381, 0.961], ["O", 0.7962, 0.1451, 0.6169], ["O", 0.4478, 0.6387, 0.764], ["O", 0.8151, 0.6181, 0.9599], ["Ge", 0.2324, 0.3621, 0.6856], ["O", 0.02, 0.7258, 0.801], ["O", 0.9127, 0.7296, 0.7081], ["Ge", 0.8161, 0.038, 0.6865], ["O", 0.9127, 0.9799, 0.7095], ["O", 0.9221, 0.1667, 0.7457], ["O", 0.3569, 0.5782, 0.8812], ["O", 0.8263, 0.9247, 0.6624], ["O", 0.8972, 0.4453, 0.7057], ["Ge", 0.8332, 0.5649, 0.6902], ["Ge", 0.9845, 0.1823, 0.9511], ["Ge", 0.3546, 0.5202, 0.6306], ["O", 0.2143, 0.3534, 0.6164], ["O", 0.1431, 0.2036, 0.6666], ["O", 0.6449, 0.1042, 0.924], ["O", 0.5223, 0.5593, 0.6178], ["Ge", 0.6517, 0.1537, 0.6282], ["Ge", 0.3872, 0.3684, 0.9401], ["O", 0.2778, 0.4283, 0.9254], ["Ge", 0.6797, 0.7281, 0.6405], ["O", 0.7378, 0.8591, 0.7586], ["O", 0.1545, 0.8197, 0.9627], ["Ge", 0.8962, 0.998, 0.7471], ["O", 0.6102, 0.7775, 0.8557], ["O", 0.9842, 0.6933, 0.9128], ["Ge", 0.9093, 0.8456, 0.6832], ["O", 0.5959, 0.9145, 0.8086], ["Ge", 0.7899, 0.263, 0.9377], ["O", 0.516, 0.4786, 0.8574], ["O", 0.8525, 0.0264, 0.846], ["Ge", 0.5559, 0.1588, 0.8532], ["O", 0.6493, 0.5618, 0.7623], ["Ge", 0.1602, 0.1133, 0.7853], ["O", 0.1094, 0.4329, 0.7431], ["O", 0.3429, 0.2047, 0.959], ["Ge", 0.8423, 0.494, 0.6316], ["Ge", 0.7537, 0.2693, 0.6872], ["O", 0.5024, 0.2663, 0.748], ["Ge", 0.1703, 0.1791, 0.6317], ["O", 0.939, 0.2434, 0.9221], ["Ge", 0.286, 0.8173, 0.7042], ["O", 0.2517, 0.9161, 0.9114], ["O", 0.6771, 0.8997, 0.9631], ["Ge", 0.502, 0.1164, 0.7351], ["O", 0.4957, 0.0269, 0.6148], ["O", 0.5246, 0.1544, 0.8176], ["O", 0.4624, 0.9774, 0.9626], ["Ge", 0.3634, 0.7196, 0.8976], ["O", 0.14, 0.3254, 0.9668], ["O", 0.8443, 0.1951, 0.9681], ["Ge", 0.149, 0.7563, 0.8239], ["Ge", 0.6139, 0.6876, 0.7491], ["O", 0.8844, 0.2159, 0.6852], ["Ge", 0.6624, 0.4269, 0.7446], ["O", 0.977, 0.4807, 0.6166], ["O", 0.3135, 0.17, 0.6194], ["O", 0.6872, 0.327, 0.616], ["O", 0.5983, 0.6762, 0.7131], ["O", 0.6506, 0.9496, 0.7012], ["Ge", 0.0323, 0.3004, 0.7708], ["O", 0.3575, 0.821, 0.8707], ["O", 0.044, 0.5003, 0.9603], ["Ge", 0.1153, 0.7967, 0.651], ["O", 0.3709, 0.4749, 0.664], ["Ge", 0.0746, 0.5029, 0.7136], ["O", 0.1479, 0.8637, 0.8506], ["O", 0.2917, 0.0736, 0.7836], ["O", 0.1447, 0.4609, 0.6858], ["O", 0.2634, 0.8218, 0.6688], ["O", 0.5004, 0.022, 0.7648], ["Ge", 0.1658, 0.4821, 0.8261], ["Ge", 0.6698, 0.9461, 0.8408], ["Zn", 0.3113, 0.4577, 0.7472], ["O", 0.1317, 0.6064, 0.8406], ["O", 0.1, 0.4615, 0.7927], ["O", 0.359, 0.5756, 0.824], ["O", 0.7572, 0.4134, 0.665], ["Ge", 0.5795, 0.4207, 0.8849], ["O", 0.5453, 0.7437, 0.6578], ["Ge", 0.5767, 0.9416, 0.9426], ["O", 0.2113, 0.646, 0.9196], ["Zn", 0.4792, 0.1534, 0.9437], ["O", 0.3144, 0.64, 0.6174], ["O", 0.7616, 0.6791, 0.6667], ["Zn", 0.9158, 0.5711, 0.7821], ["Ge", 0.413, 0.0259, 0.7945], ["O", 0.6378, 0.063, 0.8603], ["O", 0.9712, 0.6277, 0.6603], ["O", 0.1347, 0.6815, 0.7202], ["Ge", 0.4705, 0.6075, 0.8539], ["O", 0.6762, 0.4688, 0.7097], ["O", 0.6336, 0.1414, 0.6639], ["Ge", 0.2003, 0.5044, 0.948], ["O", 0.396, 0.0977, 0.8704], ["O", 0.3879, 0.738, 0.7086], ["Ge", 0.2783, 0.923, 0.8757], ["O", 0.1077, 0.1017, 0.8197], ["Zn", 0.4474, 0.7468, 0.7957], ["Ge", 0.8238, 0.5656, 0.9269], ["O", 0.3396, 0.6401, 0.9653], ["O", 0.3182, 0.8463, 0.8064], ["O", 0.7375, 0.8313, 0.612], ["O", 0.8001, 0.4253, 0.7619], ["O", 0.5056, 0.4957, 0.9616], ["O", 0.1901, 0.2824, 0.7742], ["O", 0.8204, 0.4084, 0.9183], ["Ge", 0.1404, 0.7616, 0.9301], ["O", 0.5121, 0.8158, 0.9168], ["O", 0.7997, 0.6128, 0.6163], ["O", 0.9215, 0.1885, 0.798]]}, "definitions": "The barrier for holes is the channel's valence edge less the insulator's, and that for electrons is the insulator's conduction edge less the channel's. By our own rule, the glass's valence edge passes over one filled level for every 20 anions, which in oxides usually puts it 0.2 to 0.7 eV under the highest, and with nitrogen can put it further. Its conduction edge passes over up to as many empty levels that are spread over fewer than ten atoms.", "run_times": ["r²SCAN and HSE06 on the channel's crystal (4 atoms): 11 s on 16 vCPUs (Intel Xeon).", "melt, quench and vibrations of the glass with PET-MAD, 6 runs (116 atoms): 1,964 to 2,611 s each on 4 vCPUs (AMD EPYC).", "r²SCAN relaxation of the glass in the DFT code, 6 runs (116 atoms): 251 to 923 s each on 16 vCPUs (Intel Xeon).", "levels of the glass in the DFT code, once with HSE06 and twice with dielectric-dependent PBE0, 6 runs (116 atoms): 713 to 1,367 s each on 16 vCPUs (Intel Xeon).", "melt and quench of the insulator on the channel with PET-MAD, 10 runs (296 atoms): 605 to 1,710 s each on 16 vCPUs (AMD EPYC, Intel Xeon).", "r²SCAN relaxation of the stack in the DFT code, 10 runs (386 atoms): 270 to 1,514 s each on 16 vCPUs (Intel Xeon)."]}